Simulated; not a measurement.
{"material": "amorphous Ge₃₈Sb₁₅Te₄₇", "family": "selector and phase-change alloys", "design": {"base": "Te", "second": "Sb", "second_percent": 15, "third": "Ge", "third_percent": 38, "fourth": null, "fourth_percent": 0}, "nominal_atomic_percent": {"Ge": 38.0, "Sb": 15.0, "Te": 47.0}, "method": "One cell of this glass, which learned potentials quenched from the melt and DFT then relaxed. One cell's values scatter about the glass's. The melts were cooled under a load, which was chosen to bring six trial glasses near their measured densities. So fast a quench leaves more disorder than a real glass has, and the composition may really crystallise or unmix. VASP then calculated the cells in r²SCAN+rVV10 at one k-point, without spin. A cell counts as relaxed if no force is over 0.15 eV/Å. A learned potential proposes how the ions follow a strain or a field, and directions in which it slides are pinned. That can leave one cell's modulus a fifth too high. The moduli are Voigt's averages, an upper bound. Neighbours are counted within 0.4 Å of the sum of their covalent radii but not across four-membered rings, and their means are over the atoms. The mean bond length averages each kind of bond's median. The formation energy is from the elements' crystals and molecules, whose runs had their own cutoff and k-meshes, with no correction. The electrons' responses are plain r²SCAN's. The spectrum is of independent electrons on a finer mesh, with the empty bands raised by HSE06's shift. Tauc's line is fitted where α is 100,000 to 400,000 per cm. The index is at 1550 nm, from that spectrum alone. The index leaves out the defects' absorption, below the Tauc gap or under 0.25 eV in r²SCAN. A nearly gapless cell's index can be a fifth from the others'.", "check_against_measurements": {"summary": "Against measurements on chalcogenide films and glasses, this method's mean error, and its root-mean-square error in a change, were: density 3% low and 4% (32 cases, and 1 with no value); Young's modulus 14% low and 20% (32 cases); index 7% high and 11% (18 cases); dielectric constant κ 4% high and 24% (8 cases, and 2 with no value); Tauc gap 22% low and 29% (27 cases). Over amorphous materials of all sorts, they were 1% high and 2% for 50 bond lengths, and 1% high and 13% for 53 coordination numbers. Between like materials the Tauc gap did no better than predicting no change. There were too few cases to judge dielectric constant κ. No formation energy or thermal conductivity was compared.", "properties": {"density": {"bar": "met", "least_change_taken_as_resolved": "10%"}, "Young's modulus": {"bar": "missed, with an error in a change of 20%, against a bar of 13% and 44% for predicting no change", "least_change_taken_as_resolved": "22%"}, "refractive index": {"bar": "missed, with an error in a change of 11%, against a bar of 3.5% and 22% for predicting no change", "least_change_taken_as_resolved": "13%"}, "mean bond length": {"bar": "missed, with an error in a change of 2.7% among films, against a bar of 2% and 22% for predicting no change", "least_change_taken_as_resolved": "4%"}, "mean coordination number": {"bar": "missed, with an error in a change of 13% (15% among films), against a bar of 10% and 69% for predicting no change", "least_change_taken_as_resolved": "17%"}}, "failed": {"Tauc gap, between like materials": "an error in a change of 29%, against a bar of 9% and 24% for predicting no change"}}, "atoms_in_the_cell": {"Ge": 37, "Sb": 14, "Te": 46}, "density_g_per_cm3": 5.578, "youngs_modulus_gpa": 26.178, "mean_coordination": 2.969, "mean_bond_length_angstrom": 2.722, "formation_energy_ev_per_atom": 0.072, "refractive_index": 4.812, "tauc_gap_ev": 0.315, "bulk_modulus_gpa": 20.348, "shear_modulus_gpa": 10.182, "hse06_gap_between_levels_at_gamma_ev": 0.342, "failures": ["It gave no response to a field. Its gap in r²SCAN is under 0.25 eV, which is too narrow for a finite field."], "structure_from_the_learned_potential": {"cubic_cell_side_angstrom": 14.464, "positions_angstrom": {"Ge": [[3.497, 11.901, 7.358], [9.008, 4.592, 3.779], [11.498, 5.031, 0.975], [4.427, 14.402, 4.123], [8.348, 10.598, 0.79], [9.277, 11.341, 9.117], [11.429, 14.282, 0.539], [2.386, 11.083, 3.07], [9.402, 8.454, 1.585], [2.729, 13.819, 0.357], [3.964, 10.257, 10.797], [12.296, 3.672, 5.824], [13.841, 13.347, 3.84], [10.508, 11.728, 11.22], [5.791, 1.81, 10.175], [14.257, 2.547, 4.791], [1.7, 8.025, 6.528], [5.441, 2.73, 6.037], [8.575, 10.214, 4.883], [8.699, 4.93, 13.455], [5.847, 5.339, 10.567], [1.327, 10.474, 7.456], [11.705, 10.957, 6.433], [7.993, 6.748, 2.643], [13.96, 12.962, 12.144], [12.642, 8.953, 9.343], [6.916, 12.04, 9.35], [6.858, 13.837, 7.479], [3.235, 1.536, 6.138], [14.156, 5.428, 8.799], [8.931, 11.94, 13.154], [12.299, 14.252, 8.298], [13.664, 4.908, 14.25], [10.042, 4.721, 9.904], [11.903, 0.376, 2.978], [11.135, 11.879, 3.23], [3.154, 12.707, 11.392]], "Sb": [[2.114, 3.515, 7.722], [0.186, 7.029, 3.144], [4.878, 0.233, 12.316], [2.537, 1.666, 13.382], [0.037, 7.291, 13.29], [6.543, 3.907, 8.187], [6.677, 6.45, 6.671], [13.389, 3.168, 12.207], [13.706, 0.741, 13.821], [1.2, 4.776, 1.549], [6.144, 1.375, 0.325], [1.895, 6.238, 10.281], [6.897, 8.187, 13.306], [9.302, 3.272, 7.736]], "Te": [[4.477, 11.755, 4.891], [2.079, 11.632, 13.61], [0.201, 0.175, 5.978], [11.948, 11.734, 0.671], [5.153, 13.411, 1.522], [0.046, 10.849, 4.435], [3.393, 6.431, 7.855], [8.285, 6.596, 10.457], [11.6, 5.516, 3.508], [9.452, 5.882, 6.35], [5.791, 10.074, 0.627], [1.485, 9.601, 10.023], [12.092, 9.829, 11.824], [10.844, 9.164, 3.654], [13.7, 2.152, 2.244], [6.442, 5.987, 0.637], [10.729, 1.565, 5.025], [1.185, 14.327, 10.566], [3.849, 2.777, 1.213], [1.744, 13.89, 2.78], [14.152, 8.889, 1.12], [10.629, 7.211, 14.123], [2.831, 3.57, 10.636], [13.833, 6.686, 6.512], [6.653, 8.485, 4.095], [2.712, 7.973, 4.068], [4.288, 14.37, 8.292], [5.233, 10.117, 8.402], [8.146, 0.678, 9.511], [10.218, 9.154, 8.023], [12.182, 6.29, 10.319], [4.655, 7.691, 11.678], [8.406, 12.191, 2.879], [11.598, 14.085, 10.999], [2.552, 6.258, 14.045], [9.541, 3.269, 1.048], [5.588, 4.905, 4.562], [10.038, 13.028, 7.22], [6.943, 0.922, 4.875], [10.484, 3.124, 11.938], [6.566, 3.408, 12.297], [13.423, 11.737, 8.396], [6.568, 11.693, 11.981], [2.026, 3.816, 4.72], [13.66, 2.852, 8.342], [9.017, 14.415, 13.94]]}}, "structure_relaxed_by_dft": {"cubic_cell_side_angstrom": 14.51, "positions_angstrom": {"Ge": [[3.557, 11.871, 7.389], [9.052, 4.697, 3.806], [11.535, 5.05, 1.066], [4.372, 0.031, 4.103], [8.343, 10.639, 0.791], [9.42, 11.397, 9.08], [11.413, 14.33, 0.531], [2.327, 11.152, 3.058], [9.437, 8.504, 1.594], [2.581, 13.811, 0.296], [3.97, 10.316, 10.915], [12.22, 3.606, 6.028], [13.717, 13.353, 3.828], [10.569, 11.758, 11.246], [5.907, 1.774, 10.144], [14.23, 2.577, 4.931], [1.736, 7.977, 6.52], [5.517, 2.756, 5.983], [8.525, 10.281, 4.931], [8.783, 4.883, 13.514], [5.903, 5.309, 10.559], [1.416, 10.402, 7.539], [11.947, 10.986, 6.522], [8.011, 6.82, 2.683], [13.947, 13.082, 12.158], [12.839, 8.918, 9.47], [7.035, 12.104, 9.334], [6.906, 13.828, 7.374], [3.272, 1.639, 6.209], [14.216, 5.193, 8.713], [8.992, 11.967, 13.192], [12.517, 14.274, 8.329], [13.668, 4.916, 14.321], [10.16, 4.779, 9.936], [12.005, 0.595, 2.873], [11.11, 11.921, 3.299], [3.156, 12.771, 11.482]], "Sb": [[2.195, 3.558, 7.797], [0.1, 7.191, 3.115], [4.903, 0.236, 12.367], [2.501, 1.657, 13.314], [14.503, 7.32, 13.293], [6.637, 3.902, 8.132], [6.562, 6.517, 6.673], [13.405, 3.101, 12.303], [13.698, 0.693, 13.918], [1.191, 4.943, 1.567], [6.058, 1.329, 0.415], [1.756, 6.196, 10.327], [6.945, 8.174, 13.367], [9.448, 3.511, 7.626]], "Te": [[4.418, 11.842, 4.87], [2.019, 11.554, 13.596], [0.166, 0.129, 5.935], [11.963, 11.783, 0.749], [5.005, 13.408, 1.553], [0.071, 10.884, 4.529], [3.365, 6.3, 7.899], [8.34, 6.602, 10.494], [11.64, 5.577, 3.585], [9.36, 6.136, 6.275], [5.764, 10.113, 0.534], [1.564, 9.512, 10.098], [12.123, 9.837, 11.9], [10.833, 9.24, 3.748], [13.911, 2.278, 2.319], [6.502, 5.983, 0.666], [10.722, 1.531, 4.92], [1.23, 14.473, 10.697], [3.775, 2.749, 1.214], [1.588, 13.904, 2.728], [14.123, 8.999, 1.052], [10.671, 7.204, 14.194], [2.966, 3.677, 10.78], [13.849, 6.713, 6.568], [6.615, 8.58, 4.095], [2.683, 8.027, 4.027], [4.359, 14.312, 8.356], [5.27, 10.14, 8.481], [8.249, 0.7, 9.347], [10.455, 9.17, 8.104], [12.297, 6.271, 10.432], [4.766, 7.639, 11.699], [8.356, 12.229, 2.891], [11.68, 14.144, 10.954], [2.547, 6.49, 14.144], [9.638, 3.241, 1.056], [5.526, 4.954, 4.533], [10.245, 13.111, 7.19], [6.905, 0.868, 4.746], [10.52, 3.079, 11.947], [6.66, 3.341, 12.292], [13.681, 11.748, 8.505], [6.669, 11.651, 11.954], [2.032, 3.819, 4.831], [13.244, 2.649, 8.494], [9.018, 14.493, 13.912]]}}, "run_times": ["melt and quench on a learned NEP in LAMMPS, and an anneal on PET-MAD-S 1.6, 6 runs (97 to 103 atoms): 684 to 1,153 s each on 4 vCPUs (AMD EPYC, Intel Xeon).", "r²SCAN+rVV10 relaxation in VASP, 6 runs (97 to 103 atoms): 594 to 1,274 s each on 16 vCPUs (AMD EPYC, Intel Xeon).", "r²SCAN response to a field in VASP, with no result, 2 runs: 77 to 100 s each on 16 vCPUs (AMD EPYC).", "r²SCAN+rVV10 elastic constants in VASP, 6 runs (97 to 103 atoms): 901 to 1,356 s each on 16 vCPUs (AMD EPYC, Intel Xeon).", "HSE06 levels in VASP, 4 runs (97 to 103 atoms): 156 to 191 s each on 16 vCPUs (AMD EPYC, Intel Xeon).", "r²SCAN optical spectrum in VASP, 4 runs (97 to 103 atoms): 507 to 706 s each on 16 vCPUs (AMD EPYC, Intel Xeon).", "r²SCAN response to a field in VASP, 2 runs (103 atoms): 1,828 to 4,593 s each on 16 vCPUs (AMD EPYC, Intel Xeon).", "r²SCAN+rVV10 force constants in VASP, 2 runs (103 atoms): 599 to 694 s each on 16 vCPUs (AMD EPYC)."]}